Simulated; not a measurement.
{"formula": "BaCaSn", "space_group": "P6_3mc", "property": "band gap", "method": {"name": "HSE06, without phonons or spin–orbit coupling, but for the values that name the coupling", "program": "dft", "known_error": "In our tests on 27 semiconductors to which it gave under 1 eV, HSE06 missed the measured gap by 0.2 eV on average."}, "notes": ["HSE06's band edges were sought on its k-mesh, at points where the ground state's bands lie at or near their edges, and where its own levels pointed to a narrower gap. So a place that symmetry doesn't fix is usually taken from those bands, and is only rough.", "The change that spin–orbit coupling makes to the gap is from HSE06 made self-consistent with it.", "In our tests on 16 gaps under 4 eV, HSE06 with the coupling was 0.2 eV narrower than measured on average, and it can be 1 eV narrower in an ionic crystal.", "Coordinates of k are in the reciprocal axes of the conventional cell."], "caution": "The crystal's structure or ground state is in some doubt; see the notes after the results.", "values": {"band_gap_eV": 0.19, "gap_type": "indirect", "valence_top_at": "near k = (0.1, 0, 0)", "conduction_bottom_at": "M", "least_direct_gap_eV": 0.75, "least_direct_gap_at": "M", "band_gap_with_spin_orbit_eV": 0.12, "least_direct_gap_with_spin_orbit_eV": 0.73}, "structure": {"cell": {"a": 5.523, "c": 8.543}, "sites": [["Ba", "2a", 0, 0, 0], ["Ca", "2b", "1/3", "2/3", 0.2271], ["Sn", "2b", "1/3", "2/3", 0.7838]], "relaxed_in": "r²SCAN", "starting_structure": "a calculated one from the Open Quantum Materials Database"}, "ground_state": {"method": "r²SCAN", "program": "dft", "energy_above_hull_meV_per_atom": 93, "band_gap_eV": 0.17, "band_gap_with_spin_orbit_eV": 0.11, "magnetic_order": "none"}, "notes_on_the_results": {"notes": ["The remaining notes are on the crystal's structure and ground state.", "The crystal lies 93 meV per atom above another structure of this formula, one from the Materials Project in space group Pnma."]}, "run_times": {"this_property": ["HSE06 single point with band energies, 3 runs (6 atoms): from 11 s (18 k-points, bands at 2 k-points) to 52 s (100 k-points, bands at 5 k-points) on 16 vCPUs (Intel Xeon), summing to 95 s.", "HSE06+SOC single point with band energies (6 atoms, 18 k-points, bands at 2 k-points): 1.9 min on 16 vCPUs (Intel Xeon).", "Together these used 55 vCPU-minutes."]}}